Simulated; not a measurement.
{"formula": "Ba2Pd6SbP", "space_group": "R-3m", "property": "optical response and colour of a metal", "method": {"name": "r²SCAN", "program": "dft", "known_error": "In our tests on 21 metals, its reflectance near 633 nm missed the measured one by 4 percentage points in the median, but by 19 to 28 in copper, TiN and AuAl₂, and in an earlier test by 38 in VN."}, "notes": ["The spectrum is that of independent particles, without local fields or spin–orbit coupling. The free electrons' damping isn't calculated, but taken as 0.1 eV. The transitions between bands are smeared by 0.1 eV, and their lifetimes, which would smooth peaks and dips, are left out.", "A reflectance is a flat surface's at normal incidence, and the colour is that of its mirror reflection in daylight. They and ε are means over polarisations. The film is free-standing and has that mean ε, and the sunlight is AM1.5G. The sphere is far smaller than the wavelength, and a value for a range is a mean over photon energy.", "The lowest plasmon is taken as the first energy at which ε₁ rises through zero with an ε₂ under 2, or under 5 if that zero is sharp. The strongest peak of energy loss can lie far higher. Over 8 eV ε₁ often grazes zero, so the plasmon can be many eV wide, and another zero could have counted. Its energy hasn't been tested against measurement."], "values": {"unscreened_plasma_energy_of_free_electrons_eV": 2.78, "least_unscreened_plasma_energy_over_polarisations_eV": 2.27, "polarisation_of_plasmon_and_onset": "across c", "lowest_plasmon_eV": 9.77, "interband_onset_eV": null, "reflectance_percent": {"450 nm": 44, "550 nm": 48, "633 nm": 47, "650 nm": 49}, "permittivity_at_633_nm": {"ε1": 1.8, "ε2": 15}, "interband_ε2": {"0.5 eV": 39, "0.75 eV": 31, "1 eV": 15, "1.25 eV": 13, "1.5 eV": 14, "2 eV": 15, "3 eV": 8.6, "5 eV": 4.8}, "colour_CIELAB": {"L*": 75, "a*": -3, "b*": 3, "C*": 5}, "sunlight_absorbed_by_an_opaque_piece_percent": 52, "daylight_through_a_10_nm_film_percent": 30, "width_of_hyperbolic_range_eV": 0.0, "absorption_of_a_small_sphere_in_water_um2_per_um3": {"400 to 700 nm": 21, "700 to 1350 nm": 7.1}, "mean_interband_ε2_from_800_to_2500_nm": 20}, "structure": {"cell": {"a": 6.547, "c": 17.937}, "sites": [["Ba", "6c", 0, 0, 0.2804], ["Pd", "18h", 0.1455, 0.8545, 0.1148], ["Sb", "3a", 0, 0, 0], ["P", "3b", 0, 0, 0.5]], "relaxed_in": "r²SCAN", "starting_structure": "a calculated one from the Alexandria database"}, "ground_state": {"method": "r²SCAN", "program": "dft", "energy_above_hull_meV_per_atom": 18, "magnetic_order": "none"}, "notes_on_the_results": {"notes": ["The free electrons' plasma energy is 2.78 eV (3.0 across c and 2.3 along c). The plasmon is given for light polarised across c, where the crystal conducts best. That polarisation's ε₁ first rises through zero at 1.09 eV, but with an ε₂ of 17 that is too damped to count as a plasmon. The lowest zero that is sharp, or has little loss, is the plasmon at 9.77 eV.", "Up to 8 eV, the mean ε₂ of the transitions between bands has a local peak of 18 at 1.8 eV. For light polarised across c, the ε₂ of the transitions between bands is already over 1 at 0.3 eV, the lowest energy that is looked at, so no onset is given. A clear window, in which it stays under 1 just above the plasmon, is looked for only where the plasmon lies under 5 eV.", "At 633 nm, depending on the polarisation, it reflects 49% across c and 45% along c, a contrast of 4 points.", "The absorption of a small sphere of it in water has no strong, clear peak between 0.5 and 5 eV, but rises to 48 μm² per μm³ by 5 eV. The sphere's plasmon needs ε₁ near −3.5 and a small ε₂.", "From 3.32 eV to 3.85 eV, ε₁ is negative for one polarisation and positive for another, and that is the widest of several such stretches. But to count as hyperbolic it has to be larger in size than ε₂ in both, and no such range is 0.05 eV wide. Within that stretch it comes nearest at 3.56 eV, where ε is −0.70 + 6.8i across c and 0.76 + 7.3i along c."]}, "run_times": {"this_property": ["r²SCAN single point with independent-particle optics (10 atoms, 320 k-points, 178 bands, k·p interpolation between the k-points): 2.1 min on 4 vCPUs (AMD EPYC)."]}}